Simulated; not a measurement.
{"property": "core-level binding energies and their shifts (XPS)", "surface": "bare α-Al₂O₃(0001)", "species": "H2O (water), adsorbed whole. Its O is bonded to 1 Al of the surface.", "structure_from": "r²SCAN+rVV10 in our DFT code relaxed it, after a search with a learned potential. It's the lowest structure found in which the adsorbate stays whole, and its reactions, which may lead lower, weren't searched for. In that functional it lies at -1.43 eV from the clean slab and the free adsorbate.", "series": ["Core levels after adsorption of the hydrides of C, N, O and F on bare α-Al₂O₃(0001), changing the element", "Core levels after adsorption of the hydrides of group 16 on bare α-Al₂O₃(0001), changing the element", "Core levels after adsorption of water and the alcohols, ROH, on bare α-Al₂O₃(0001), changing the group R", "Core levels after adsorption of OHx on bare α-Al₂O₃(0001), changing the number of H", "Core levels after adsorption of oxidants on bare α-Al₂O₃(0001), changing the oxidant", "Core levels after adsorption of H2O on bare oxides, changing the oxide", "Core levels after adsorption of H2O on bare Al₂O₃, changing its form and face", "Core levels after adsorption of H2O on α-Al₂O₃(0001), changing how the surface is ended"], "slab": "The slab was cut from the bulk crystal, with 4 Al–O₃–Al layers, of which the lowest is held. Its back is bare and relaxed. Here its cell has 56 Al, 85 O and 2 H in all, on 1.37 nm², which makes 0.73 of the added species per nm².", "definition": "A binding energy is the energy that takes one electron out of that atom's core shell, with the other electrons relaxed and the nuclei held, as in the main line of an X-ray photoelectron spectrum (XPS). It counts from the clean face's vacuum level, with the substrate's own lines held where they are on the clean face, as spectra are aligned in practice. A measured spectrum counts from the sample's Fermi level, and so lies several eV lower, so it's the distances between the lines here, the substrate's included, that compare with one. A shift is this line less the other, so that a positive one is a higher binding energy. Its initial-state part is the change in the depth of the shell's Kohn–Sham level without a hole, and its final-state part is the rest, which is negative where the hole is better screened. Satellites, multiplets and vibrations are left out.", "method": "Plane-wave PAW DFT in VASP 6.6.1, in r²SCAN, HSE06 and PBEsol, all on that one structure, with a cutoff of 450 eV, real-space projectors, Gaussian smearing of 0.05 eV, the Γ point, and the Coulomb kernel cut off across the vacuum. The PAW files are Al_GW, O and H. Each energy is the difference of two self-consistent total energies, with and without the hole (ΔSCF). The hole is spherical and has no spin, and the rest of the core is frozen. The runs have no spin. The electron leaves the slab. Our own classical correction turns the thin slab, with a hole in every cell, into a thick solid with one hole. It treats the hole as a charge in a layered dielectric (after Komsa and Pasquarello, Phys. Rev. Lett. 110, 095505, 2013), whose permittivity is the slab's own answer to a field in r²SCAN. With a hole the bands' fillings are held, with few or no empty bands, so VASP's warnings of too few bands and of their order are expected. The energy is minimised until a step gains under 3 meV, or for at most 16 steps (twice, if those still gain over 30), in PBEsol from the ground state's orbitals, and then in each other functional from the last one's. That aims at the state which grows out of the ground state, though where the hole pulls an empty level down, electrons can drift into it. Charges are Bader's, from critic2, and count the hole's own. They're only a rough guide to a shift, since a hole makes its atom's basin swell, and the border between two atoms of one element moves easily. So a species' gain of Bader electrons overstates what the hole draws from the slab, most of all where its atom is bonded to the surface. A bond here is a distance within about 0.4 Å of the sum of two covalent radii.", "scale": "The calculation gives only differences, so each functional is made to match one measured line of each element, which no shift depends on: O 1s at 539.9 eV in H2O gas (as given by Ozaki et al., 2016); Al 2p3/2 at 72.7 eV from the Fermi level in aluminium (as given by Preobrajenski et al., 2021), with HSE06 made to match r²SCAN on AlCl3 gas instead. ", "known_errors": "Our lab check was on OH, water and small molecules on oxides, half of them on TiO₂. r²SCAN missed 14 measured shifts between two lines of one element in one sample by 0.30 eV on average, or 11% of their mean size (HSE06 by 0.31 eV and PBEsol by 0.29 eV), and by 1.1 at most, and had the right sign in 14 of the 14 of 0.2 eV or more. It missed 4 distances between lines of unlike elements by 0.34 eV on average, or 0.16% (HSE06 by 0.26 eV and PBEsol by 0.53 eV), and by 0.5 at most. That met our own marks. The scale of Al is set in a metallic crystal, and carries over to other materials less well. On such scales r²SCAN's binding energies of gases were off from measurements by -0.1 to +0.1 eV for Sn, -1.2 to -0.3 eV for Ti, -1.1 to -0.3 eV for Cr, +0.3 to +0.4 eV for Fe and +0.2 to +0.9 eV for Co (at most 0.3%), and no other element was tested. A distance between such a line and another element's has that error too, and shifts between like compounds should be surer. On the molecules by which we chose the PAW files, r²SCAN's shifts differed on average from those of all-electron PySCF, whose whole core relaxes, by 0.03 eV for O (2%; 8 molecules; 0.05 eV in the final-state part alone) and 0.15 eV for Al (6%; 6 molecules; 0.09 eV in the final-state part alone). In tests on a few insulators and semiconductors, a line moved by 0.03 eV on average and 0.16 at most with the holes twice as far apart, at the same coverage (21 holes, in PBEsol); by 0.03 eV on average and 0.10 at most with a thicker slab (9 holes, in PBEsol); by 0.01 eV on average and 0.08 at most with a finer k-mesh (15 holes, in PBEsol); by 0.03 eV on average and 0.13 at most with a cutoff of 600 eV and exact projectors (9 holes, in r²SCAN). Between our thin slabs of one compound, the distance of the substrate's own lines from each other varies by up to about 0.4 eV (0.7 in SrTiO₃). No shift of a surface species from a free molecule was checked against measurements, and such a one also has the error of the face's vacuum level. The lines are for this coverage, and include the field of the species in the other cells. In three PBEsol tests outside metals, a quarter of the coverage moved a line by 0.14 to 0.37 eV, or 14 to 27% of the species' change to the vacuum level. A line also depends on its structure: bonds 0.02 Å shorter moved one molecule's Hf 4f by 0.22 eV.", "substrate": {"about": "Its own lines are of a hole on one atom near the clean slab's middle, which is only 3 Å under its outermost atoms, moved by their initial-state shifts to the mean of that element's atoms there.", "binding_energy_eV": {"Al 2p3/2": {"r²SCAN": 78.69, "HSE06": 78.57, "PBEsol": 78.47}, "O 1s": {"r²SCAN": 535.34, "HSE06": 535.24, "PBEsol": 535.46}}, "electronic_permittivity_in_the_slab's_middle_in_r²SCAN": 3.2, "change_of_the_vacuum_level_from_the_clean_face's_in_r²SCAN_eV": -0.38}, "lines": [{"line": "O 1s", "atom": "O1", "which_is": "O in H2O, bonded to 2 H, and to Al of the surface", "atoms_like_it_with_itself": 1, "bond_lengths_ang": {"H": [0.97, 0.97], "surface Al": [1.93]}, "height_over_the_clean_face's_outermost_heavy_atom_ang": 2.1, "binding_energy_eV": {"r²SCAN": 541.04, "HSE06": 541.05, "PBEsol": 540.9}, "shifts": [{"from": "the substrate's own line", "eV": {"r²SCAN": 5.7, "HSE06": 5.82, "PBEsol": 5.44}, "initial-state_part_in_r²SCAN_eV": 3.88, "final-state_part_in_r²SCAN_eV": 1.82}, {"from": "free H2O's O bonded to 2 H", "eV": {"r²SCAN": 1.14, "HSE06": 1.15, "PBEsol": 1.0}, "initial-state_part_in_r²SCAN_eV": 2.68, "final-state_part_in_r²SCAN_eV": -1.54}], "in_r²SCAN": {"bader_charge_without_and_with_the_hole_e": [-1.33, null], "species'_gain_of_bader_electrons_with_the_hole": 0.17, "correction_for_the_hole's_images_already_included_eV": 2.43}}, {"line": "Al 2p3/2", "atom": "Al2", "which_is": "surface Al bonded to 3 O, and to O of the species", "atoms_like_it_with_itself": 1, "bond_lengths_ang": {"O": [1.7, 1.72, 1.72], "species O": [1.93]}, "height_over_the_clean_face's_outermost_heavy_atom_ang": 0.3, "binding_energy_eV": {"r²SCAN": 78.79, "HSE06": 78.73, "PBEsol": 78.68}, "shifts": [{"from": "the substrate's own line", "eV": {"r²SCAN": 0.1, "HSE06": 0.16, "PBEsol": 0.21}, "initial-state_part_in_r²SCAN_eV": -0.42, "final-state_part_in_r²SCAN_eV": 0.52}], "in_r²SCAN": {"bader_charge_without_and_with_the_hole_e": [2.48, 2.97], "correction_for_the_hole's_images_already_included_eV": 2.19}}], "agreement_of_the_functionals": {"shifts_whose_sign_they_agree_on": 2, "shifts_whose_sign_they_disagree_on": 0, "other_shifts_within_0.1_eV_of_zero_in_one_or_more": 1, "their_mean_span": "0.21 eV, or 9% of the shifts' mean size"}, "clean_face's_top_atoms'_binding_energies_in_r²SCAN_eV": ["Al bonded to 3 O, 0.0 Å deep: 79.04", "O bonded to 3 Al, 0.1 Å deep: 535.48", "Al bonded to 6 O, 1.0 Å deep: 78.19", "Al bonded to 6 O, 1.3 Å deep: 78.65"], "structure": {"about": "In Å, with z along the outward normal. The atoms with lines are numbered, and the rest of the species and the slab's nearest atoms follow.", "cell_ang": [[12.576, 0.0, 0.0], [-6.288, 10.891, 0.0], [0.0, 0.0, 20.0]], "atoms": ["O1 0.00 0.00 0.00", "Al2 -0.13 0.53 -1.85", "H 0.78 -0.58 -0.06", "H -0.76 -0.58 0.15", "O -0.40 2.16 -2.26", "O 1.43 -0.06 -2.28", "O -1.42 -0.52 -2.28", "O 0.48 -2.47 -2.23", "Al -1.92 2.58 -3.12", "Al -1.03 -2.05 -3.13", "Al 2.55 1.05 -3.13", "O -1.66 1.16 -4.42", "O 0.08 -1.11 -4.42", "O 1.18 1.53 -4.42", "O 2.16 2.56 -2.25", "O -3.05 1.49 -2.25", "Al 1.65 -1.53 -3.41", "Al 0.76 3.10 -3.40", "Al -2.81 0.01 -3.41", "Al -0.13 0.53 -5.27", "O 3.05 -2.10 -2.25"]}, "run_times": ["the ground state of a slab in VASP, in PBEsol and then r²SCAN and then HSE06, with its answer to a field (143 atoms): 1,256 s on 16 vCPUs (Intel Xeon).", "a core hole of a slab in VASP, in PBEsol and then r²SCAN and then HSE06, 2 runs (143 atoms): 791 to 794 s each on 16 vCPUs (AMD EPYC)."]}